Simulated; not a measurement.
{"formula": "Sc3In2Ga", "space_group": "P4/mmm", "property": "plasma frequency and Fermi velocity", "method": {"name": "r²SCAN", "program": "The DFT code and BoltzTraP2 26.3.1", "known_error": "In our tests on 28 metals, its plasma frequencies missed the measured ones by 13% in the median and were mostly too high, most of all in the magnets Fe and FeSn, at 1.7 and 2.6 times the measured."}, "notes": ["BoltzTraP2 interpolated the bands from 260 irreducible k-points. The sums over the Fermi surface are at 300 K, without spin–orbit coupling. The plasma frequency is Drude's, unscreened. All electrons are taken to have one mean free path λ, which isn't calculated. Correlations that make electrons heavier are left out.", "These are the figures of the magnetic order that is given, and can change much with that order.", "The remaining notes are on the crystal's structure and ground state.", "r²SCAN can give a metal moments that are too large, or that the real one lacks, and can choose the wrong order."], "caution": "The crystal's structure or ground state is in some doubt; see the notes after the results.", "structure": {"cell": {"a": 3.157, "c": 12.664}, "sites": [["Sc", "1a", 0, 0, 0], ["Sc", "2g", 0, 0, 0.3504], ["In", "2h", 0.5, 0.5, 0.1738], ["Ga", "1d", 0.5, 0.5, 0.5]], "relaxed_in": "r²SCAN", "starting_structure": "a calculated one from the Alexandria database"}, "values": {"plasma_frequency_eV": 3.6, "rms_fermi_velocity_1e5_m_per_s": 4.25, "resistivity_times_mean_free_path_1e-16_ohm_m2": 18.0, "lowest_plasma_frequency_eV": 3.2, "highest_plasma_frequency_eV": 3.78, "resistivity_times_mean_free_path_along_best_axis_1e-16_ohm_m2": 15.4, "resistivity_times_mean_free_path_along_worst_axis_1e-16_ohm_m2": 27.3}, "ground_state": {"method": "r²SCAN", "program": "dft", "energy_above_hull_meV_per_atom": 19, "magnetic_order": "antiferromagnetic", "kind_of_order_is_decided_in_this_method": false}, "notes_on_the_results": {"notes": ["The plasma frequency is 3.78 eV in the ab plane and 3.20 along c, with a root mean square of 3.60. On their own k-mesh, these sums have 0.58 states per eV and atom at the Fermi level.", "The resistivity times λ is 15.4 × 10⁻¹⁶ Ω m² in the ab plane and 27.3 along c, with a harmonic mean of 18.0.", "The remaining notes are on the crystal's structure and ground state.", "The magnetic order is undecided, since the lowest states are too close to rank with confidence."]}, "run_times": {"this_property": ["r²SCAN single point with band energies, 5 runs (12 atoms, 338 k-points, spin-polarised): from 20 s (bands at 49 k-points) to 53 s (bands at 320 k-points) on 16 vCPUs (AMD EPYC), summing to 3.2 min.", "BoltzTraP2, band interpolation and Boltzmann transport, 3 runs (12 atoms, 20 bands): from 9 s (108 irreducible k-points) to 19 s (260 irreducible k-points) on 4 vCPUs (AMD EPYC), summing to 40 s.", "Together these used 53 vCPU-minutes."]}}